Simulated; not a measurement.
{"material": "amorphous SiO₂/largely crystalline HfO₂ with an oxide layer of Th, at 3.6×10¹⁴ cations/cm²", "family": "thinner and thicker dipole layers between amorphous silica and largely crystalline hafnia", "design": {"dopant": "Th", "codopant": null, "share": 50, "cations": 4}, "added_cations_1e14_per_cm2": {"Th": 3.63}, "method": "Learned potentials made this structure. NEP89 quenched the two films, and PET-MAD relaxed them, and then, with every mass set to 25 u, melted the middle of the stack at 5000 K, held it at 3200 K for 4.5 ps, cooled it to 1400 K in 9 ps and then to 100 K, and relaxed it. r²SCAN at 500 eV (PAW, Γ point, dipole correction) then relaxed it for up to 12 steps, towards 0.12 eV/Å. Atoms tagged 0 stayed where the potentials put them, and those tagged 2 moved as one body. The undoped stacks' and crystalline oxides' values were calculated beforehand in the DFT code, with the same PAW files. A threshold shift is the vacuum step of a blank, which is the same stack with a layer of HfO₂, less this stack's. The blank's layer has as many cations as this one. What HSE06 adds to the blank is taken from a blank with eight. No cell was tested for whether bonds still join the silica to the hafnia.", "check_against_measurements": "At this dose the method failed its check. With La, Al and Y, mean shifts from the blank were 0.165 V off, where predicting no shift gives 0.166, though the three came out in the measured order. From the stack with no layer, which wasn't the check's zero, they were 0.05 V off. The measured values were interpolated or scaled from other doses, and the other elements and quantities are unchecked at this one. No measured shift was compared for Th.", "limits": "There is no silicon channel, gate metal or fixed charge, and the layer was put at the interface by hand. The potentials have no explicit long-range electrostatics. PET-MAD's energies favour large dipoles more than r²SCAN's do, so it probably exaggerates differences between layers. The slab's free faces can set its gap. The melt's height is fixed by an assumed volume for each oxide, which the added thickness mostly repeats.", "note": "This is one small glass. Its step scatters from glass to glass by 0.6 to 1.2 V, depending on the layer, so only the mean of many is a prediction. A state's shares are as the DFT code divides it among the atoms, and another division would give other shares.", "zero_of_the_shifts": "The blank only adds HfO₂ to HfO₂, which should shift nothing, yet its vacuum step lies 0.21 ± 0.05 V from that of the stack with no layer, for an unknown cause. So the zero of these shifts is unsure by about that much, and those from the blank were mostly more negative than the measured ones.", "threshold_shift_of_all_cells_V": {"mean": -0.391, "standard_error": 0.071, "cells": 128, "mean_from_the_stack_with_no_layer": -0.178}, "r2SCAN": {"vacuum_step_hafnia_less_silica_eV": -1.588, "slab_gap_eV": 4.161, "highest_filled_state_shares": {"O": 0.93, "Si": 0.0, "Hf": 0.06, "Th": 0.0}, "lowest_empty_state_shares": {"O": 0.42, "Si": 0.0, "Hf": 0.58, "Th": 0.01}, "threshold_shift_V": -0.204, "largest_force_left_eV_per_angstrom": 0.868, "dopants": {"Th": {"effective_coordination_number": 5.85, "oxygen_bond_angstrom": 2.337, "share_of_its_oxygens_on_Si": 0.42, "share_of_its_oxygens_on_Hf": 0.58}}, "Si_O_Si_bridges": 43, "oxygens_on_one_Si": 10, "O_O_bonds": 0}, "structure_from_the_learned_potentials": {"cell_angstrom": [10.5, 10.5, 28.0], "elements": "O Si O O O O O O O O O O O Si Si Si O O Si Si O O O O Si Si O Si Si O Si O Si O O O O Si O Si Si O O O Si O O O O O Si O O O O O O O Si O Si O Si O O Si Si Si Si O O O O Hf O O O Hf O O O Hf O O Hf O O Hf Hf O O Hf O O O O Hf O O O O Hf Hf O Hf O Hf Hf O Hf O O O Hf O O Hf O O Hf O O O Hf Hf O Hf O O O O Hf Hf O O Hf O O O O O Hf O O Th O Th Th Th O O O O O O O", "tags": "100110001110111100110010000011100110110001111101011010011110000111001100121121222111221122211111122121222221211212221121221121112212211221112221111111111111", "positions_angstrom": [[7.629, 7.282, 12.036], [8.002, 7.991, 5.981], [7.133, 3.147, 7.352], [7.847, 6.5, 9.365], [3.095, 4.301, 10.367], [8.863, 3.274, 5.444], [6.727, 7.056, 5.594], [1.797, 2.548, 8.431], [10.019, 6.256, 11.406], [1.27, 4.371, 12.165], [2.565, 6.954, 10.667], [3.029, 1.208, 6.517], [8.651, 7.44, 14.324], [6.748, 1.029, 11.006], [9.255, 10.452, 12.714], [5.578, 5.375, 15.376], [7.755, 9.486, 5.319], [6.931, 1.698, 5.095], [2.611, 3.585, 11.723], [2.875, 8.33, 11.491], [6.109, 5.636, 7.727], [7.339, 0.576, 7.455], [9.3, 4.175, 12.783], [2.779, 5.827, 8.333], [5.842, 5.8, 6.14], [6.678, 1.872, 8.222], [9.803, 2.257, 7.9], [6.895, 0.259, 5.897], [5.026, 9.321, 9.426], [9.698, 8.895, 12.446], [10.279, 4.599, 11.568], [10.271, 7.116, 8.112], [10.006, 3.238, 6.581], [1.913, 9.768, 11.659], [3.68, 3.723, 12.886], [5.298, 10.439, 5.899], [5.023, 5.951, 10.019], [7.182, 7.328, 13.612], [10.113, 4.796, 7.027], [2.876, 5.554, 6.733], [8.895, 7.682, 8.77], [7.118, 2.07, 9.773], [6.764, 5.873, 14.295], [6.055, 10.365, 10.087], [9.145, 7.652, 11.522], [0.143, 0.865, 12.547], [8.03, 8.326, 7.566], [6.067, 8.404, 13.895], [1.516, 6.285, 6.148], [5.867, 1.655, 12.182], [1.263, 0.773, 11.347], [4.183, 9.732, 8.065], [8.117, 0.434, 11.689], [0.881, 2.665, 5.932], [4.234, 6.1, 6.009], [9.228, 8.478, 10.106], [5.654, 3.784, 15.226], [4.097, 8.966, 10.687], [3.394, 5.789, 9.837], [3.01, 3.944, 6.539], [10.464, 6.344, 6.688], [6.355, 4.455, 5.325], [4.367, 0.51, 7.102], [0.997, 5.162, 14.839], [0.428, 1.002, 9.978], [6.234, 6.508, 9.068], [2.219, 2.569, 6.851], [7.271, 3.165, 5.739], [0.324, 2.427, 9.169], [5.831, 8.051, 8.902], [9.401, 7.14, 5.682], [5.075, 1.674, 8.005], [9.521, 0.908, 17.13], [9.195, 9.976, 22.477], [3.356, 8.703, 15.637], [9.341, 3.468, 16.249], [5.695, 8.512, 21.084], [9.358, 6.41, 18.682], [2.195, 0.735, 20.897], [2.196, 3.26, 21.085], [7.446, 0.769, 22.853], [6.844, 8.495, 18.0], [7.231, 8.958, 16.148], [0.925, 8.064, 14.642], [7.444, 7.394, 21.373], [3.944, 6.02, 22.845], [0.991, 10.298, 15.605], [5.847, 5.087, 18.704], [2.196, 9.977, 22.478], [3.946, 8.828, 22.905], [9.193, 0.73, 20.894], [5.793, 1.444, 18.224], [7.849, 2.003, 19.111], [5.957, 3.321, 17.952], [2.319, 1.381, 14.147], [3.628, 7.322, 19.229], [9.356, 3.25, 18.227], [3.946, 0.77, 22.848], [2.196, 8.51, 21.086], [1.919, 9.962, 18.207], [5.696, 5.986, 20.892], [2.144, 5.684, 18.828], [3.945, 2.145, 21.378], [9.195, 3.255, 21.089], [5.695, 4.729, 22.474], [7.442, 3.58, 22.903], [3.944, 7.396, 21.375], [2.297, 6.628, 14.914], [7.444, 8.828, 22.9], [5.316, 9.473, 15.433], [4.963, 9.03, 17.53], [0.446, 3.577, 22.903], [7.019, 10.269, 18.783], [5.696, 9.978, 22.477], [9.197, 8.507, 21.085], [0.442, 6.018, 22.853], [9.016, 0.214, 18.871], [2.207, 6.709, 17.012], [9.199, 5.979, 20.892], [2.077, 1.343, 18.59], [2.19, 5.984, 20.895], [3.946, 3.579, 22.903], [1.694, 2.302, 16.938], [2.336, 9.767, 14.168], [0.445, 7.39, 21.379], [8.098, 4.714, 18.637], [3.047, 8.449, 17.722], [4.166, 5.976, 14.939], [0.446, 8.826, 22.905], [7.445, 6.021, 22.845], [4.31, 10.386, 13.974], [2.195, 4.728, 22.476], [7.444, 2.142, 21.379], [3.86, 4.735, 18.829], [3.984, 1.698, 19.112], [0.446, 2.142, 21.377], [5.695, 3.262, 21.083], [9.019, 0.17, 14.298], [7.332, 7.009, 19.23], [0.216, 1.88, 19.278], [5.698, 0.736, 20.896], [9.195, 4.727, 22.477], [0.443, 0.767, 22.849], [5.476, 0.883, 16.296], [0.388, 1.856, 15.224], [9.445, 6.588, 16.712], [4.664, 2.166, 14.032], [9.312, 5.229, 14.832], [9.619, 8.915, 15.817], [0.277, 4.707, 18.614], [0.614, 7.201, 19.291], [5.947, 6.003, 16.895], [10.333, 3.658, 10.176], [9.026, 8.767, 18.196], [2.931, 7.968, 13.057], [2.332, 1.982, 11.419]]}, "structure_after_r2SCAN": {"cell_angstrom": [10.5, 10.5, 28.0], "elements": "O Si O O O O O O O O O O O Si Si Si O O Si Si O O O O Si Si O Si Si O Si O Si O O O O Si O Si Si O O O Si O O O O O Si O O O O O O O Si O Si O Si O O Si Si Si Si O O O O Hf O O O Hf O O O Hf O O Hf O O Hf Hf O O Hf O O O O Hf O O O O Hf Hf O Hf O Hf Hf O Hf O O O Hf O O Hf O O Hf O O O Hf Hf O Hf O O O O Hf Hf O O Hf O O O O O Hf O O Th O Th Th Th O O O O O O O", "tags": "100110001110111100110010000011100110110001111101011010011110000111001100121121222111221122211111122121222221211212221121221121112212211221112221111111111111", "positions_angstrom": [[7.661, 6.907, 11.975], [8.002, 7.991, 5.981], [7.133, 3.147, 7.352], [7.843, 6.489, 9.342], [3.066, 4.296, 10.495], [8.863, 3.274, 5.444], [6.727, 7.056, 5.594], [1.797, 2.548, 8.431], [10.107, 6.172, 11.321], [1.27, 4.376, 12.32], [2.556, 6.975, 10.522], [3.029, 1.208, 6.517], [8.79, 6.614, 14.232], [6.856, 0.875, 10.947], [9.282, 10.203, 12.798], [5.702, 4.743, 15.376], [7.755, 9.486, 5.319], [6.931, 1.698, 5.095], [2.545, 3.502, 11.801], [2.731, 8.453, 11.164], [6.109, 5.636, 7.727], [7.339, 0.576, 7.455], [9.251, 4.036, 12.682], [2.779, 5.827, 8.333], [5.842, 5.8, 6.14], [6.678, 1.872, 8.222], [9.803, 2.257, 7.9], [6.895, 0.259, 5.897], [5.068, 9.284, 9.376], [9.614, 8.599, 12.596], [10.311, 4.565, 11.578], [10.271, 7.116, 8.112], [10.006, 3.238, 6.581], [1.725, 9.702, 10.874], [3.547, 3.491, 13.048], [5.298, 10.439, 5.899], [5.026, 5.877, 10.024], [7.297, 6.748, 13.557], [10.113, 4.796, 7.027], [2.876, 5.554, 6.733], [8.895, 7.682, 8.77], [7.183, 1.984, 9.768], [6.733, 5.32, 14.191], [6.216, 10.222, 9.996], [9.133, 7.457, 11.506], [0.182, 0.566, 12.544], [8.03, 8.326, 7.566], [6.275, 7.886, 13.922], [1.516, 6.285, 6.148], [5.849, 1.472, 12.047], [1.144, 0.676, 11.208], [4.183, 9.732, 8.065], [8.151, 0.275, 11.779], [0.881, 2.665, 5.932], [4.234, 6.1, 6.009], [9.205, 8.409, 10.164], [5.964, 3.165, 15.168], [4.15, 9.001, 10.654], [3.393, 5.746, 9.839], [3.01, 3.944, 6.539], [10.464, 6.344, 6.688], [6.355, 4.455, 5.325], [4.367, 0.51, 7.102], [0.907, 3.683, 15.024], [0.206, 1.087, 9.972], [6.226, 6.469, 9.078], [2.219, 2.569, 6.851], [7.271, 3.165, 5.739], [0.314, 2.473, 9.151], [5.766, 7.974, 8.822], [9.401, 7.14, 5.682], [5.075, 1.674, 8.005], [9.839, 0.076, 17.219], [9.507, 8.965, 22.504], [3.732, 8.149, 15.69], [9.382, 2.537, 16.311], [6.007, 7.502, 21.111], [9.659, 5.402, 18.682], [2.507, -0.275, 20.924], [2.508, 2.25, 21.112], [7.758, -0.241, 22.88], [7.254, 7.519, 17.932], [7.605, 8.188, 16.117], [1.076, 6.682, 14.83], [7.756, 6.383, 21.4], [4.256, 5.01, 22.872], [1.131, 9.452, 15.282], [6.159, 4.191, 18.706], [2.508, 8.967, 22.505], [4.258, 7.817, 22.932], [9.505, -0.281, 20.921], [6.147, 0.541, 18.496], [8.148, 1.028, 19.211], [6.258, 2.417, 18.057], [2.59, 0.853, 14.125], [3.894, 6.355, 19.224], [9.602, 2.258, 18.268], [4.258, -0.241, 22.875], [2.508, 7.5, 21.113], [2.298, 8.922, 18.15], [6.008, 4.976, 20.919], [2.427, 4.692, 18.88], [4.257, 1.134, 21.405], [9.507, 2.245, 21.116], [6.007, 3.719, 22.501], [7.754, 2.569, 22.93], [4.256, 6.386, 21.402], [2.191, 5.176, 15.04], [7.756, 7.817, 22.927], [5.692, 8.861, 15.59], [5.352, 7.959, 17.54], [0.759, 2.566, 22.93], [7.376, 9.245, 18.832], [6.008, 8.968, 22.504], [9.509, 7.496, 21.112], [0.755, 5.007, 22.88], [9.36, -0.775, 18.89], [2.421, 5.654, 17.041], [9.511, 4.969, 20.92], [2.39, 0.301, 18.615], [2.502, 4.974, 20.922], [4.258, 2.569, 22.93], [2.047, 1.272, 16.966], [2.851, 9.314, 14.327], [0.757, 6.38, 21.406], [8.377, 3.748, 18.7], [3.414, 7.414, 17.618], [4.219, 5.265, 15.095], [0.758, 7.816, 22.932], [7.757, 5.01, 22.872], [4.778, 10.04, 14.208], [2.507, 3.718, 22.504], [7.756, 1.132, 21.406], [4.154, 3.79, 18.821], [4.248, 0.769, 19.218], [0.758, 1.131, 21.404], [6.007, 2.251, 21.11], [9.123, -0.164, 14.395], [7.682, 6.078, 19.255], [0.551, 0.881, 19.318], [6.01, -0.275, 20.923], [9.507, 3.717, 22.504], [0.755, -0.243, 22.876], [5.89, 0.064, 16.64], [0.564, 1.176, 15.284], [9.499, 5.657, 16.693], [4.715, 1.756, 13.909], [9.112, 4.35, 14.927], [9.892, 8.063, 15.653], [0.552, 3.719, 18.571], [0.896, 6.194, 19.328], [6.248, 5.203, 16.889], [10.454, 3.728, 10.152], [9.434, 7.849, 18.092], [2.708, 8.2, 12.74], [2.18, 1.93, 11.432]]}, "run_times": ["melt and quench of 2 cells with the learned potential PET-MAD, 64 runs (156 atoms): 2,173 to 4,870 s each on 4 vCPUs (AMD EPYC, Intel Xeon).", "r²SCAN relaxation, 128 runs (156 atoms): 116 to 802 s each on 16 vCPUs (AMD EPYC, Intel Xeon).", "HSE06 single point, 4 runs (156 atoms): 356 to 681 s each on 16 vCPUs (AMD EPYC, Intel Xeon)."]}